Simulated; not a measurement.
{"formula": "Cs2RhNp2Se6", "space_group": "P-1", "property": "Mössbauer parameters", "of": {"nucleus": "237Np"}, "method": {"name": "r²SCAN+rVV10", "program": "dft", "known_error": "In our tests its isomer shifts missed 6 measured ones by 6 mm/s on average, of a range of 92."}, "notes": ["The parameters are for atoms at rest. They are calculated with harder PAW data than usual. Velocities are for the γ ray of 59.54 keV. The coupling is eQVzz, for the ground level's tabulated quadrupole moment Q of +3886 mb (Stone, IAEA, INDC(NDS)-0833, 2021).", "The isomer shift is against NpAl₂, from the density at the nucleus by a straight line that is fitted to the measured shifts of 6 sites. So few sites, of which only one is in a metal, make the known error itself unsure. The one of Np(VI) was missed by 16 mm/s when it was left out of the fit. We haven't compared this nucleus's calculated couplings with measured ones.", "Spin–orbit coupling is left out, which can move the gradients at and beside Np. In our tests it moved some heavy elements' by next to nothing, and Bi's in Bi₂Se₃ by over half.", "The gradients are those of the magnetic state, whose order, uneven filling of the orbitals or slight distortion can give a site a gradient or an asymmetry that the structure's symmetry forbids.", "The remaining notes are on the crystal's structure and ground state.", "A partly filled 5f shell has several states in r²SCAN, and a calculation can end in one that is up to 0.1 eV per atom above the lowest, with another gap and another ranking of the magnetic orders. An order of the 5f electrons can distort a crystal far more here than it really does: in our tests it strained a cubic one by 3.5%.", "The ground state's moments on neptunium are the spins alone, without the orbital moments that spin–orbit coupling brings. The real moments on neptunium, and their order, may be quite different, or they may vanish.", "r²SCAN puts the filled 5f levels of neptunium too high and the empty ones too low, which can close a gap, and then makes its magnetic order unreliable.", "r²SCAN+rVV10 can give a metal moments that are too large, or that the real one lacks, and can choose the wrong order."], "caution": "The crystal's structure or ground state is in some doubt; see the notes after the results.", "values": {"sites": {"Np": {"isomer_shift_mm_per_s": 8, "quadrupole_coupling_mm_per_s": null}}}, "structure": {"cell": {"a": 6.669, "b": 7.019, "c": 8.861, "alpha": 100.7, "beta": 95.88, "gamma": 117.83}, "sites": [["Cs", "2i", 0.1652, 0.8162, 0.502], ["Rh", "1a", 0, 0, 0], ["Np", "2i", 0.3384, 0.6812, 0.9994], ["Se", "2i", 0.072, 0.3723, 0.1776], ["Se", "2i", 0.2369, 0.2402, 0.8261], ["Se", "2i", 0.3661, 0.0736, 0.1886]], "relaxed_in": "r²SCAN+rVV10", "starting_structure": "a calculated one from the Alexandria database"}, "ground_state": {"method": "r²SCAN+rVV10", "program": "dft", "energy_above_hull_meV_per_atom": 94, "magnetic_order": "ferromagnetic", "kind_of_order_is_decided_in_this_method": false}, "notes_on_the_results": {"notes": ["At Np the calculation gives a quadrupole coupling eQVzz of +23.36 mm/s, from Vzz = +11.9 at 74° to its shortest bond (to Se) and η = 0.07, with Vzz in 10²¹ V/m².", "No quadrupole coupling is given as a value, since the f shell may be partly filled, and this calculation can't be relied on for which of its orbitals are filled.", "No hyperfine field is given, since at Np it usually comes mostly from the 5f electrons' orbital moment, which needs spin–orbit coupling.", "The remaining notes are on the crystal's structure and ground state.", "The crystal's relaxation began in space group C2/m with 11 atoms in the primitive cell, and didn't keep that symmetry.", "The magnetic order is undecided, since the lowest states are too close to rank with confidence."]}, "run_times": {"this_property": ["r²SCAN+rVV10 single point with electric field gradients, 2 runs (22 atoms, spin-polarised, 800 eV cutoff): 70 min (288 k-points) and 1.9 h (144 k-points) on 32 vCPUs (Intel Xeon)."]}}